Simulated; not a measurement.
{"formula": "Fr3(B12H12)Cl", "space_group": "R-3m", "property": "refractive index and optical absorption", "method": {"name": "r²SCAN by independent particles, moved to HSE06's gap, without excitons, local fields, phonons or spin–orbit coupling", "program": "dft", "known_error": "In our tests on 54 crystals with direct gaps over 1.2 eV, it missed the refractive index measured below the gap by 3% on average, while Abbe numbers were about a quarter too high, and absorption near the edge was often only half the measured."}, "notes": ["The onsets rest on HSE06's gap, which is too narrow in such halides, and leave out excitons, which lower a real edge and so take back part of that error. In our tests on five, that gap lay from 1.5 eV under the measured edge of absorption to 0.3 above it.", "The remaining notes are on the crystal's structure and ground state.", "Nearly all the compounds of Fr from which the hull is built are copies of like elements' compounds, so a missing competing phase is likelier than usual.", "The gap in r²SCAN is typically 20 to 30% too narrow, by our tests."], "values": {"refractive_index_at_long_wavelengths": 1.76, "electronic_permittivity": 3.1, "refractive_index_at_589_nm": 1.78, "refractive_index_at_589_nm_by_polarisation": {"across c": 1.79, "along c": 1.78}, "birefringence_at_long_wavelengths": 0.003, "birefringence_at_589_nm": 0.003, "abbe_number": 44, "onset_of_direct_absorption_at_1_per_μm_eV": 6.09, "onset_above_band_gap_eV": 0.09, "onset_of_direct_absorption_at_10_per_μm_eV": 7.26, "direct_absorption_at_589_nm_per_μm": 0, "efficiency_of_an_ideal_solar_cell_0.5_μm_thick_by_direct_absorption_percent": 0.0}, "structure": {"cell": {"a": 10.53, "c": 12.008}, "sites": [["Fr", "9d", 0.5, 0, 0.5], ["B", "18h", 0.0562, 0.9438, 0.3882], ["B", "18h", 0.0909, 0.9091, 0.5265], ["H", "18h", 0.0965, 0.9035, 0.3097], ["H", "18h", 0.1554, 0.8446, 0.5462], ["Cl", "3a", 0, 0, 0]], "relaxed_in": "r²SCAN", "starting_structure": "a guess, made by putting other elements into another crystal's structure, with its cell estimated from like compounds, by learned potentials and a fit to DFT's volumes"}, "ground_state": {"method": "r²SCAN", "program": "dft", "energy_above_hull_meV_per_atom": 0, "magnetic_order": "none"}, "notes_on_the_results": {"notes": ["Every transition is moved up by 0.72 eV, which makes the least direct gap 6.01 eV, as in HSE06. That is also its band gap.", "The transition across r²SCAN's least direct gap, at Γ, is allowed: its Kane energy 2|p|²/m is 2.33 eV, as a mean over polarisations (2.6 across c and 1.8 along c). That is summed over the 3 transitions within about 0.03 eV of the lowest.", "The polarisations' onsets lie close together: their spread, from where one reaches 1 per μm to where all do, is 0.05 eV.", "Up to 13 eV, the mean ε₂, smoothed by 0.1 eV, has peaks of 8.5 at 8.2 eV, 4.8 at 10.2 eV and 3.9 at 12.4 eV."]}, "run_times": {"this_property": ["HSE06 single point with band energies (28 atoms, 3×3×3 k-mesh, bands at 4 k-points): 33 s on 16 vCPUs (Intel Xeon).", "r²SCAN single point with independent-particle optics, 2 runs (28 atoms, 54 k-points): 11 s (1 k-point for the optics, 53 empty bands) and 5.3 min (83 empty bands, k·p interpolation between the k-points) on 4 vCPUs (AMD EPYC).", "Together these used 31 vCPU-minutes."]}}